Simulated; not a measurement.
{"formula": "CH5BN2S", "space_group": "Pnma", "property": "refractive index and optical absorption", "method": {"name": "r²SCAN+rVV10 by independent particles, moved to HSE06's gap, without excitons, local fields, phonons or spin–orbit coupling", "program": "dft", "known_error": "In our tests on three crystals of molecules or rare-gas atoms the refractive index was 6 to 9% too high, partly because their relaxed cells are denser than the measured ones."}, "notes": ["Local fields, which are strong in a molecule or a molecular ion, would lower the index most along its bonds, and can halve the birefringence.", "The onsets rest on HSE06's gap, which is too narrow in such crystals, and leave out excitons, which lower a real edge and so take back much of that error, or reverse it. In our two tests, that gap lay 0.3 and 0.4 eV above the measured edge of absorption.", "The remaining notes are on the crystal's structure and ground state.", "In a crystal of molecules, the gap in r²SCAN+rVV10 was typically 35 to 45% narrower than by G₀W₀ in our tests."], "values": {"refractive_index_at_long_wavelengths": 1.8, "electronic_permittivity": 3.26, "refractive_index_at_589_nm": 1.85, "refractive_index_at_589_nm_by_polarisation": {"along a": 1.98, "along b": 1.63, "along c": 1.92}, "birefringence_at_long_wavelengths": 0.31, "birefringence_at_589_nm": 0.348, "abbe_number": 26, "onset_of_direct_absorption_at_1_per_μm_eV": 5.46, "onset_above_band_gap_eV": 0.43, "onset_of_direct_absorption_at_10_per_μm_eV": 5.68, "direct_absorption_at_589_nm_per_μm": 0, "efficiency_of_an_ideal_solar_cell_0.5_μm_thick_by_direct_absorption_percent": 0.0}, "structure": {"cell": {"a": 9.021, "b": 6.526, "c": 7.077}, "sites": [["C", "4c", 0.058, 0.25, 0.0885], ["H", "4c", 0.2432, 0.25, 0.5108], ["H", "8d", 0.1081, 0.1238, 0.6168], ["H", "8d", 0.1592, 0.596, 0.3242], ["B", "4c", 0.266, 0.25, 0.8185], ["N", "4c", 0.1529, 0.25, 0.9758], ["N", "4c", 0.1747, 0.25, 0.6266], ["S", "4c", 0.4274, 0.25, 0.2564]], "relaxed_in": "r²SCAN+rVV10", "starting_structure": "a measured one from the Crystallography Open Database"}, "ground_state": {"method": "r²SCAN+rVV10", "program": "dft", "energy_above_hull_meV_per_atom": 264, "magnetic_order": "none"}, "notes_on_the_results": {"notes": ["Every transition is moved up by 0.82 eV, which makes the least direct gap 5.04 eV, as in HSE06. That is also its band gap, to within 0.02 eV.", "The transition across r²SCAN+rVV10's least direct gap, at Γ, is forbidden or nearly so: its Kane energy 2|p|²/m is under 0.01 eV. The first transition at that point whose mean Kane energy is 1 eV or more lies 0.62 eV higher.", "Direct absorption that is under 1 per μm, but can still matter in a thick piece, begins at the least direct gap of 5.04 eV.", "Some polarisation reaches 1 per μm at 5.23 eV, and at 5.55 eV all of them do, a spread of 0.32 eV. By axis, it is first reached at 5.48 eV along a, 5.23 eV along b and 5.55 eV along c.", "Up to 12 eV, the mean ε₂, smoothed by 0.1 eV, has peaks of 14 at 6.3 eV, 1.9 at 8.2 eV and 2.0 at 8.9 eV.", "The remaining notes are on the crystal's structure and ground state.", "Its volume ends 7% smaller than in the measured structure from which it began. The calculation leaves out thermal and zero-point expansion."]}, "run_times": {"this_property": ["HSE06 single point with band energies (40 atoms, 18 k-points, bands at 7 k-points): 18 s on 16 vCPUs (Intel Xeon).", "r²SCAN+rVV10 single point with independent-particle optics (40 atoms, 54 k-points, 156 bands, k·p interpolation between the k-points): 13 s on 16 vCPUs (AMD EPYC).", "r²SCAN+rVV10 single point with independent-particle optics (40 atoms, 54 k-points, 1 k-point for the optics, 62 empty bands): 17 s on 16 vCPUs (Intel Xeon).", "Together these used 13 vCPU-minutes."]}}